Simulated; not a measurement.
{"formula": "C14H24AuKN2O6S2", "space_group": "P-1", "property": "relaxed structure and formation energy", "method": {"name": "r²SCAN+rVV10", "program": "dft", "known_error": "On molecular and organic crystals with hydrogen in our tests, none with a Hubbard U, it put 14 formation energies 0.1 eV per atom below their measured enthalpies, and made volumes 5% too small, on average. Its competing phases and elements may have used one too. Put on one zero, their energies agreed within 0.13 meV per atom in nine of ten, but about one magnetic run in fifty ended in another state."}, "notes": ["The values with spin–orbit coupling rest on a further run, with no atom moved. All the others leave it out.", "The hull is built from a list of measured and predicted phases of these elements, in the same method. Most of those were relaxed by a learned potential and then loosely by DFT, which in a few left the potential's cell as it was.", "In our tests the cohesive energies of 22 transition metals missed by 0.4 eV per atom on average, and a compound carries its elements' errors in proportion.", "The formation energy leaves out zero-point energy, which matters with so much hydrogen.", "An organic compound can lie far above the hull and still keep, since its bonds change only over high barriers.", "The groups are judged by their atoms' distances, and leave out bonds to metals.", "A label such as C1 counts that element's sites, in the structure's order.", "Our list of phases has no other structure of this formula, so none was compared.", "In our tests on compounds of Rh, Ir, Pd, Pt or Au with oxygen or a halogen, the gap in r²SCAN+rVV10 was typically 30 to 50% narrower than HSE06's, which may itself be too wide."], "structure": {"cell": {"a": 7.046, "b": 7.996, "c": 10.222, "alpha": 74.93, "beta": 70.05, "gamma": 72.86}, "sites": [["K", "1a", 0, 0, 0], ["Au", "1h", 0.5, 0.5, 0.5], ["C", "2i", 0.0759, 0.6638, 0.298], ["C", "2i", 0.1034, 0.823, 0.3355], ["C", "2i", 0.1126, 0.4241, 0.8127], ["C", "2i", 0.2309, 0.0822, 0.2393], ["C", "2i", 0.2804, 0.3546, 0.8854], ["C", "2i", 0.3358, 0.1885, 0.103], ["C", "2i", 0.3951, 0.7896, 0.6737], ["O", "2i", 0.079, 0.2801, 0.7733], ["O", "2i", 0.2048, 0.2411, 0.0137], ["O", "2i", 0.2052, 0.927, 0.2103], ["N", "2i", 0.2822, 0.817, 0.7838], ["H", "2i", 0.0304, 0.5102, 0.1164], ["H", "2i", 0.0299, 0.5676, 0.3947], ["H", "2i", 0.0485, 0.0976, 0.614], ["H", "2i", 0.0783, 0.162, 0.2882], ["H", "2i", 0.1605, 0.5237, 0.7184], ["H", "2i", 0.197, 0.7781, 0.4103], ["H", "2i", 0.2235, 0.5976, 0.2306], ["H", "2i", 0.3258, 0.045, 0.3125], ["H", "2i", 0.3166, 0.4679, 0.9067], ["H", "2i", 0.3616, 0.3057, 0.1259], ["H", "2i", 0.4221, 0.2812, 0.8182], ["H", "2i", 0.4881, 0.1108, 0.0517], ["S", "2i", 0.438, 0.2395, 0.4842]], "relaxed_in": "r²SCAN+rVV10", "before_relaxation": {"source": "a measured one from the Crystallography Open Database", "space_group": "P-1", "cell": {"a": 7.24, "b": 8.095, "c": 10.239, "alpha": 75.81, "beta": 70.49, "gamma": 73.89}, "sites": [["K", "1a", 0, 0, 0], ["Au", "1h", 0.5, 0.5, 0.5], ["C", "2i", 0.0722, 0.6721, 0.2979], ["C", "2i", 0.0995, 0.8294, 0.3354], ["C", "2i", 0.1123, 0.4172, 0.8145], ["C", "2i", 0.2246, 0.0858, 0.2393], ["C", "2i", 0.2742, 0.3491, 0.8869], ["C", "2i", 0.3269, 0.1896, 0.1042], ["C", "2i", 0.3924, 0.7867, 0.6778], ["O", "2i", 0.0746, 0.2745, 0.7763], ["O", "2i", 0.1981, 0.241, 0.0155], ["O", "2i", 0.1995, 0.9312, 0.2103], ["N", "2i", 0.2871, 0.8129, 0.7864], ["H", "2i", 0.0115, 0.524, 0.1218], ["H", "2i", 0.0283, 0.5885, 0.3844], ["H", "2i", 0.0326, 0.1006, 0.6199], ["H", "2i", 0.0922, 0.1562, 0.2831], ["H", "2i", 0.155, 0.5032, 0.7295], ["H", "2i", 0.1802, 0.7931, 0.4029], ["H", "2i", 0.2009, 0.6135, 0.2386], ["H", "2i", 0.3065, 0.0549, 0.3057], ["H", "2i", 0.3131, 0.4473, 0.9055], ["H", "2i", 0.3531, 0.2938, 0.1232], ["H", "2i", 0.3942, 0.2811, 0.8267], ["H", "2i", 0.4567, 0.1178, 0.0578], ["S", "2i", 0.4468, 0.2408, 0.4817]]}}, "values": {"formation_energy_eV_per_atom": -0.305, "energy_above_hull_meV_per_atom": 238, "cohesive_energy_eV_per_atom": 4.34, "band_gap_eV": 3.82, "gap_is_direct": false, "least_direct_gap_eV": 3.86, "density_g_per_cm3": 2.01, "volume_Å3_per_atom": 10.18, "magnetic_order": "none", "formation_energy_with_spin_orbit_eV_per_atom": -0.304, "band_gap_with_spin_orbit_eV": 3.78, "least_direct_gap_with_spin_orbit_eV": 3.82, "covalent_groups_of_non_metals_per_formula_unit": {"C12H24O6": 1, "CNS": 2}, "dimensions_of_bonding": 1, "is_polar": false, "nearest_neighbours_Å": {"C–H": 1.1, "C–N": 1.17, "C–O": 1.42, "C–S": 1.67, "Au–S": 2.31, "K–O": 2.78}, "neighbours": {"K": "6 O (2 at 2.78, 2 at 2.80 and 2 at 2.83 Å) and 2 N at 2.82 Å [distorted KO₆N₂ hexagonal bipyramid]", "Au": "2 S at 2.31 Å (180° apart)", "C1, C2, C3, C4, C5 and C6": "2 H at 1.10 Å (107 to 109° apart), 1 O at 1.42 Å and 1 C at 1.50 Å (O–C–C 108 to 109°)", "C7": "1 N at 1.17 Å and 1 S at 1.67 Å (N–C–S 177°)", "O1, O2 and O3": "2 C at 1.42 Å (111 to 113° apart) and 1 K at 2.78 to 2.83 Å", "N": "1 C at 1.17 Å and 1 K at 2.82 Å", "H1, H2, H3, H4, H5, H6, H7, H8, H9, H10, H11 and H12": "1 C at 1.10 Å", "S": "1 C at 1.67 Å and 1 Au at 2.31 Å (C–S–Au 99°)"}, "lowest_mixture_of_other_formulas": [{"formula": "H2O", "space_group": "R-3", "share_of_atoms": 0.36, "formation_energy_eV_per_atom": -1.067, "structure_is_from": "the Materials Project"}, {"formula": "C", "share_of_atoms": 0.26}, {"formula": "(NH4)2S", "space_group": "Fm-3m", "share_of_atoms": 0.22, "formation_energy_eV_per_atom": -0.377, "structure_is_from": "OQMD"}, {"formula": "CH4", "space_group": "I-43m", "share_of_atoms": 0.1, "formation_energy_eV_per_atom": -0.258, "structure_is_from": "the Materials Project"}, {"formula": "KAuS", "space_group": "Cmcm", "share_of_atoms": 0.06, "formation_energy_eV_per_atom": -0.842, "structure_is_from": "the Materials Project"}], "energy_above_that_mixture_meV_per_atom": 238}, "measured": ["Measured at 150 K: a = 7.240 Å, b = 8.095 Å, c = 10.239 Å, α = 75.81°, β = 70.49° and γ = 73.89° (Coker et al., Acta Crystallographica E, 2004; COD 2203762). The relaxed volume is 5.0% smaller. In the measured cell, the relaxed fractional coordinates put every atom but H within 0.07 Å of its measured place, and every H within 0.21 Å. A measured place of H is often rough, above all where it was found with X-rays, which hardly see H and put it too near the atom that it is bonded to."], "notes_on_the_results": {"notes": ["DFT reaches this structure both by itself and after a learned potential has taken the relaxation's first steps. No distortion of lower symmetry was looked for, except any that an order of spins or orbitals brings, so the crystal may be unstable against one.", "The strongest bonds, judged by their lengths, form chains, and the shortest contact between those is H–H at 2.10 Å. Between atoms other than H it is O–S at 3.19 Å.", "The formation energy is relative to bcc K, fcc Au, graphite, O₂ molecules, N₂ molecules, H₂ molecules and orthorhombic S₈.", "No moments survive from a start with parallel spins.", "The band gap is indirect, from the zone-boundary point k = (0, 0.5, 0) to Γ. The least direct gap lies at Γ. Here k is in the reciprocal axes of the conventional cell."]}, "run_times": {"relaxation_and_ground_state": ["The learned potential PET-MAD, first guess at the structure, which DFT may not use (50 atoms): 31 s on 4 vCPUs (Intel Xeon).", "r²SCAN+rVV10 single point, 3 runs (50 atoms): from 7 s (12 k-points) to 15 s (18 k-points, spin-polarised) on 16 vCPUs (AMD EPYC), summing to 34 s.", "r²SCAN+rVV10 relaxation, 4 runs (50 atoms): from 11 s (18 k-points, 2 steps) to 34 s (18 k-points, 10 steps) on 16 vCPUs (AMD EPYC), summing to 83 s.", "r²SCAN+rVV10 single point with band energies, 2 runs (50 atoms, 18 k-points): 13 s (bands at 31 k-points) and 25 s (bands at 85 k-points) on 16 vCPUs (AMD EPYC).", "r²SCAN+rVV10+SOC single point with band energies (50 atoms, 12 k-points, bands at 14 k-points): 22 s on 16 vCPUs (AMD EPYC).", "Together these used 49 vCPU-minutes."]}}